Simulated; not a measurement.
{"formula": "DyAuGe", "space_group": "P6_3mc", "property": "optical response and colour of a metal", "method": {"name": "r²SCAN", "program": "our DFT code", "known_error": "In our tests on 21 metals, its reflectance near 633 nm missed the measured one by 4 percentage points in the median, but by 19 to 28 in copper, TiN and AuAl₂, and in an earlier test by 38 in VN."}, "notes": ["The spectrum is that of independent particles, without local fields or spin–orbit coupling. The free electrons' damping isn't calculated, but taken as 0.1 eV. The transitions between bands are smeared by 0.1 eV, and their lifetimes, which would smooth peaks and dips, are left out.", "A reflectance is a flat surface's at normal incidence, and the colour is that of its mirror reflection in daylight. They and ε are means over polarisations. The film is free-standing and has that mean ε, and the sunlight is AM1.5G. The sphere is far smaller than the wavelength, and a value for a range is a mean over photon energy.", "r²SCAN puts the filled d bands of Au too high, so any transitions from them begin too low, in a true metal by some tenths of an eV. The 4f electrons of Dy are held in the core, so every transition from or to them is missing.", "The remaining notes are on the crystal's structure and ground state.", "Dy is calculated as trivalent, with its 4f electrons held in the core, so their moment and levels are left out. Its PAW file is pslibrary's, regenerated with an added f projector that was set by agreement with VASP.", "The ground state's values with spin–orbit coupling are our DFT code's without it, plus the changes that VASP finds in r²SCAN, since our DFT code can't add it with our PAW files that hold 4f electrons in the core."], "caution": "Some of these results are doubtful; see the notes after them.", "values": {"unscreened_plasma_energy_of_free_electrons_eV": null, "polarisation_of_plasmon_and_onset": "none, as they are those of the mean ε", "lowest_plasmon_eV": null, "interband_onset_eV": null, "reflectance_percent": {"450 nm": 60, "550 nm": 63, "633 nm": 58, "650 nm": 57}, "permittivity_at_633_nm": {"ε1": 24, "ε2": 35}, "interband_ε2": {"0.5 eV": 14, "0.75 eV": 13, "1 eV": 11, "1.25 eV": 13, "1.5 eV": 17, "2 eV": 37, "3 eV": 12, "5 eV": 9.4}, "colour_CIELAB": {"L*": 83, "a*": -4, "b*": 2, "C*": 5}, "sunlight_absorbed_by_an_opaque_piece_percent": 47, "daylight_through_a_10_nm_film_percent": 11, "width_of_hyperbolic_range_eV": 0.0, "absorption_of_a_small_sphere_in_water_um2_per_um3": {"400 to 700 nm": 11, "700 to 1350 nm": 1.9}, "mean_interband_ε2_from_800_to_2500_nm": 13}, "structure": {"cell": {"a": 4.423, "c": 7.336}, "sites": [["Dy", "2a", 0, 0, 0], ["Au", "2b", "1/3", "2/3", 0.2115], ["Ge", "2b", "1/3", "2/3", 0.792]], "relaxed_in": "r²SCAN", "starting_structure": "a calculated one from the Materials Project"}, "ground_state": {"method": "r²SCAN", "program": "our DFT code", "energy_above_hull_meV_per_atom": 0, "magnetic_order_without_4f_moments": "none"}, "notes_on_the_results": {"notes": ["In this method it is a semimetal, whose few free carriers depend on how the Fermi level is smeared. Their plasma energy comes out about 1.2 eV (1.4 across c and 0.8 along c), which is too rough to count as a value, and the plasmon gets none either.", "Up to 8 eV, the mean ε₂ of the transitions between bands has local peaks of 16 at 0.6 eV and 41 at 2.2 eV. It is already over 1 at 0.3 eV, the lowest energy that is looked at, so no onset is given.", "At 633 nm, depending on the polarisation, it reflects 57% across c and 61% along c, a contrast of 4 points.", "The absorption of a small sphere of it in water has no strong, clear peak between 0.5 and 5 eV, but rises to 58 μm² per μm³ by 5 eV. The sphere's plasmon needs ε₁ near −3.5 and a small ε₂.", "From 2.98 eV to 4.31 eV, ε₁ is negative for one polarisation and positive for another, and that is the widest of several such stretches. But to count as hyperbolic it has to be larger in size than ε₂ in both, and no such range is 0.05 eV wide. Within that stretch it comes nearest at 3.46 eV, where ε is 3.0 + 13i across c and −1.7 + 7.0i along c.", "The remaining notes are on the crystal's structure and ground state.", "Learned potentials relaxed some other structures of this formula and put them higher, and DFT didn't calculate them, so one may still be lower."]}, "run_times": {"this_property": ["Our DFT code, r²SCAN single point with independent-particle optics (6 atoms, 600 k-points, 46 empty bands): 20 min on 4 vCPUs (AMD EPYC)."]}}